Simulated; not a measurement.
{"formula": "TlScTe2", "space_group": "P6_3/mmc", "property": "relaxed structure and formation energy", "method": {"name": "r²SCAN+rVV10", "program": "our DFT code"}, "notes": ["A learned potential took the relaxation's first steps, and DFT finished it. No distortion of lower symmetry was looked for, except any that an order of spins or orbitals brings, so the crystal may be unstable against one.", "The values with spin–orbit coupling rest on a further run, with no atom moved. All the others leave it out. In our tests on six compounds, our DFT code and VASP differed by 0.01 eV per atom on average in the coupling's effect on the formation energy.", "The hull is built from a list of measured and predicted phases of these elements, in the same method. Most of those were relaxed by a learned potential and then loosely by DFT, which in a few left the potential's cell as it was.", "In our tests the cohesive energies of 22 transition metals missed by 0.4 eV per atom on average, and a compound carries its elements' errors in proportion.", "Without spin–orbit coupling, which lowers free atoms of Tl, Pb, Bi and Po, the cohesive energy is too high.", "The formation energy is relative to hcp Tl, hcp Sc (ferromagnetic in r²SCAN+rVV10, unlike the real metal; the moments lower that metal by about 40 meV per Sc atom) and trigonal Te.", "Its two gaps alone don't show whether spin–orbit coupling has inverted the bands.", "With spin–orbit coupling a gap in r²SCAN+rVV10 is usually too narrow, unless the bands are inverted, so it needn't be nearer the real one than the gap without."], "caution": "Some of these results are doubtful; see the notes after them.", "structure": {"cell": {"a": 4.204, "c": 16.247}, "sites": [["Tl", "2c", "1/3", "2/3", 0.25], ["Sc", "2a", 0, 0, 0], ["Te", "4f", "1/3", "2/3", 0.602]], "relaxed_in": "r²SCAN+rVV10", "before_relaxation": {"source": "a guess, made by putting other elements into another crystal's structure, and relaxing or resizing it with learned potentials", "space_group": "P6_3/mmc", "cell": {"a": 4.235, "c": 16.406}, "sites": [["Tl", "2c", "1/3", "2/3", 0.25], ["Sc", "2a", 0, 0, 0], ["Te", "4f", "1/3", "2/3", 0.6005]]}}, "values": {"formation_energy_eV_per_atom": -1.076, "energy_above_hull_meV_per_atom": 0, "cohesive_energy_eV_per_atom": 3.97, "band_gap_eV": 0.3, "gap_is_direct": false, "least_direct_gap_eV": 0.81, "density_g_per_cm3": 6.74, "volume_Å3_per_atom": 31.09, "magnetic_order": "none", "formation_energy_with_spin_orbit_eV_per_atom": -1.037, "band_gap_with_spin_orbit_eV": 0.05, "least_direct_gap_with_spin_orbit_eV": 0.66, "dimensions_of_bonding": 3, "is_polar": false, "nearest_neighbours_Å": {"Sc–Te": 2.94, "Tl–Te": 3.42}, "neighbours": {"Tl": "6 Te at 3.42 Å [TlTe₆ trigonal prism]", "Sc": "6 Te at 2.94 Å [ScTe₆ octahedron]", "Te": "3 Sc at 2.94 Å and 3 Tl at 3.42 Å"}, "lowest_mixture_of_other_formulas": [{"formula": "Sc2Te3", "space_group": "Fddd", "share_of_atoms": 0.625, "formation_energy_eV_per_atom": -1.442, "structure_is_from": "the Materials Project"}, {"formula": "Tl2Te", "space_group": "C2/c", "share_of_atoms": 0.375, "formation_energy_eV_per_atom": -0.342, "structure_is_from": "the Materials Project"}], "energy_above_that_mixture_meV_per_atom": -47}, "notes_on_the_results": {"notes": ["With a gap as narrow as this crystal's, r²SCAN+rVV10 can put the wrong valley lowest, as it does in Ge.", "Through its 6 Te, Tl shares edges with 6 Tl and 6 Sc, and corners with 6 Sc. Through its 6 Te, Sc shares edges with 6 Tl and 6 Sc, and corners with 6 Tl.", "Another structure of this formula, one from the Materials Project in space group R-3m, lies 3 meV per atom below the crystal, which counts as a tie, and has nearly the same volume.", "The relaxed crystal is itself among the listed phases, one built by analogy with a form of TlScS₂.", "No moments survive from a start with parallel spins.", "The band gap is indirect, from Γ to M. The least direct gap lies at Γ.", "In r²SCAN+rVV10, a gap as narrow as this crystal's is often half the real one, or less."], "on_the_method": {"known_error": "On compounds with a large volume per atom in our tests, it missed measured formation enthalpies by 0.06 eV per atom and volumes by 1.7% on average. Its competing phases and elements may have used any of our builds. Put on one zero, their energies agreed within 0.13 meV per atom in nine of ten, but about one magnetic run in fifty ended in another state."}}, "run_times": {"relaxation_and_ground_state": ["The learned potential PET-MAD, first guess at the structure, which DFT may not use (8 atoms): 10 s on 4 vCPUs (Intel Xeon).", "Our DFT code, r²SCAN+rVV10 single point, 5 runs (8 atoms): from 7 s (72 k-points) to 18 s (400 k-points) on 4 vCPUs (Intel Xeon), summing to 68 s.", "Our DFT code, r²SCAN+rVV10 relaxation (8 atoms, 98 k-points, 6 steps): 25 s on 4 vCPUs (Intel Xeon).", "Our DFT code, r²SCAN+rVV10 relaxation (8 atoms, 243 k-points, 3 steps): 9 s on 16 vCPUs (Intel Xeon).", "Our DFT code, r²SCAN+rVV10 single point with band energies (8 atoms, 128 k-points, bands at 79 k-points): 14 s on 16 vCPUs (Intel Xeon).", "Our DFT code, r²SCAN+rVV10 single point with band energies, 2 runs (8 atoms, 128 k-points): 9 s (bands at 10 k-points) and 19 s (bands at 18 k-points) on 4 vCPUs (Intel Xeon).", "Our DFT code, r²SCAN+rVV10+SOC single point with band energies, 2 runs (8 atoms, 72 k-points): 12 s (with a search for the band edges over many further k-points) and 17 s (bands at 9 k-points) on 16 vCPUs.", "Together these used 23 vCPU-minutes."]}}